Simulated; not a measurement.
{"material": "amorphous Ti₀.₈Ga₀.₂O₁.₆₃N₀.₁₈ on GaN", "family": "amorphous insulators on GaN and silicon carbide", "design": {"channel": "GaN", "host": "Ti", "guest": "Ga", "share": 0.2, "nitrogen": 0.1}, "what": "one periodic stack of amorphous Ti₀.₈Ga₀.₂O₁.₆₃N₀.₁₈ and GaN(0001), with two interfaces", "formula": "Ga128Ti32H18N128O73", "method": "Quenched from the melt with the learned potential PET-MAD, and partly relaxed in r²SCAN with the channel's inner planes held. The barriers use this stack's line-up, HSE06 edges for the channel, and dielectric-dependent PBE0 edges for the vibrating glass. The channel is two mirrored halves, whose backs are capped with hydrogen and face each other across a gap.", "check_against_measurements": {"summary": "Barriers for holes were compared with 18 photoemission values from three groups, mostly of simple oxides on GaN. A change of insulator within one group's values was 0.63 eV off, against 1.03 eV for predicting no change, but among the metal oxides alone it was hardly better than predicting no change. Barriers for electrons failed the same check (1.6 eV off, no better than no change), and oxynitrides, the interface's own dipole and the other properties are unchecked.", "properties": {"barrier for holes": {"bar": "missed, with an error in a change of 0.63 eV, where 0.5 was allowed and predicting no change gives 1.03", "least_change_taken_as_resolved": "0.65 eV"}}, "failed": {"barrier for electrons": "an error in a change of 1.63 eV, against a bar of 0.50 and 1.60 for predicting no change"}}, "known_limit": "Against 12 measured cases on GaN and SiC, ten of this method's conduction edges were within about 0.8 eV, as often high as low. MgO's was about 3 eV too low, and that of an oxide of Al and Ti 1.5 eV too high. So a change in the barrier for electrons between insulators was no better than predicting none.", "caveats": ["By our own rule, a cell is partly crystallised if its cations' strongest Bragg peak is over half a perfect crystal's. Glassy ones have 0.15 to 0.4 of it, and some lie between.", "The hybrid's gaps of these glasses can miss those of real films by about 2 eV either way. Silica's is 9.9 eV against a measured 8.9 (Afanas'ev and Stesmans, 2000), and MgO's barriers on GaN are 2.3 eV for holes and 0.1 for electrons, against a measured 1.2 and 2.8 (Supardan and colleagues, 2019)."], "against_photoemission": "This very pair wasn't compared. In the check's TiO₂ on GaN, the insulator's conduction edge over the channel's valence edge is 0.53 eV above one group's measured value, and the barrier for holes is 0.34 eV above one group's measured value. Nitrogen moves the valence edge, and this design may miss by another amount.", "quench_ps": 13.8, "partly_crystallised": false, "strongest_bragg_peak_of_the_cations": 0.256, "barriers_ev": {"electrons": 0.376, "holes": 0.771}, "r2scan_gap_at_one_k_point_ev": 1.642, "largest_force_left_ev_angstrom": 0.179, "structure_from_learned_potential": {"lattice_angstrom": [[9.567, 5.524, 0.0], [-9.567, 5.524, 0.0], [0.0, 0.0, 45.384]], "sites_fractional": [["Ga", 0.9988, 0.5001, 0.6211], ["Ga", 0.1566, 0.8254, 0.6198], ["Ga", 0.0057, 0.0046, 0.6165], ["Ga", 0.1707, 0.3329, 0.6187], ["Ga", 0.3327, 0.6703, 0.6155], ["Ga", 0.3353, 0.1669, 0.6194], ["Ga", 0.4992, 0.5003, 0.6192], ["Ga", 0.6654, 0.8379, 0.6187], ["Ga", 0.4975, 0.0007, 0.6188], ["Ga", 0.6671, 0.3357, 0.6151], ["Ga", 0.826, 0.6692, 0.6176], ["Ga", 0.8295, 0.1626, 0.6147], ["N", 0.1608, 0.6636, 0.6041], ["N", 0.3259, 0.9942, 0.6058], ["N", 0.1729, 0.1705, 0.603], ["N", 0.3335, 0.5014, 0.6048], ["N", 0.5016, 0.8387, 0.6032], ["N", 0.4999, 0.3365, 0.6035], ["N", 0.6599, 0.6677, 0.6041], ["N", 0.8346, 0.9967, 0.603], ["N", 0.6625, 0.1654, 0.6027], ["N", 0.8357, 0.5057, 0.6049], ["N", 0.996, 0.8315, 0.6036], ["N", 0.0013, 0.3339, 0.6056], ["Ga", 0.165, 0.6664, 0.5612], ["Ga", 0.3319, 0.9989, 0.562], ["Ga", 0.168, 0.1675, 0.5607], ["Ga", 0.3337, 0.4997, 0.5612], ["Ga", 0.5011, 0.8349, 0.5607], ["Ga", 0.4993, 0.3339, 0.5608], ["Ga", 0.6654, 0.6667, 0.5611], ["Ga", 0.8333, 0.9984, 0.5605], ["Ga", 0.6653, 0.1657, 0.5602], ["Ga", 0.8348, 0.5016, 0.5613], ["Ga", 0.9998, 0.833, 0.561], ["Ga", 0.0012, 0.3345, 0.5616], ["N", 0.0, 0.5, 0.5469], ["N", 0.1667, 0.8333, 0.5469], ["N", 0.0, 0.0, 0.5469], ["N", 0.1667, 0.3333, 0.5469], ["N", 0.3333, 0.6667, 0.5469], ["N", 0.3333, 0.1667, 0.5469], ["N", 0.5, 0.5, 0.5469], ["N", 0.6667, 0.8333, 0.5469], ["N", 0.5, 0.0, 0.5469], ["N", 0.6667, 0.3333, 0.5469], ["N", 0.8333, 0.6667, 0.5469], ["N", 0.8333, 0.1667, 0.5469], ["Ga", 0.0, 0.5, 0.5038], ["Ga", 0.1667, 0.8333, 0.5038], ["Ga", 0.0, 0.0, 0.5038], ["Ga", 0.1667, 0.3333, 0.5038], ["Ga", 0.3333, 0.6667, 0.5038], ["Ga", 0.3333, 0.1667, 0.5038], ["Ga", 0.5, 0.5, 0.5038], ["Ga", 0.6667, 0.8333, 0.5038], ["Ga", 0.5, 0.0, 0.5038], ["Ga", 0.6667, 0.3333, 0.5038], ["Ga", 0.8333, 0.6667, 0.5038], ["Ga", 0.8333, 0.1667, 0.5038], ["N", 0.1667, 0.6667, 0.4897], ["N", 0.3333, 1.0, 0.4897], ["N", 0.1667, 0.1667, 0.4897], ["N", 0.3333, 0.5, 0.4897], ["N", 0.5, 0.8333, 0.4897], ["N", 0.5, 0.3333, 0.4897], ["N", 0.6667, 0.6667, 0.4897], ["N", 0.8333, 1.0, 0.4897], ["N", 0.6667, 0.1667, 0.4897], ["N", 0.8333, 0.5, 0.4897], ["N", 0.0, 0.8333, 0.4897], ["N", 1.0, 0.3333, 0.4897], ["Ga", 0.1667, 0.6667, 0.4465], ["Ga", 0.3333, 1.0, 0.4465], ["Ga", 0.1667, 0.1667, 0.4465], ["Ga", 0.3333, 0.5, 0.4465], ["Ga", 0.5, 0.8333, 0.4465], ["Ga", 0.5, 0.3333, 0.4465], ["Ga", 0.6667, 0.6667, 0.4465], ["Ga", 0.8333, 1.0, 0.4465], ["Ga", 0.6667, 0.1667, 0.4465], ["Ga", 0.8333, 0.5, 0.4465], ["Ga", 0.0, 0.8333, 0.4465], ["Ga", 1.0, 0.3333, 0.4465], ["N", 0.0, 0.5, 0.4324], ["N", 0.1667, 0.8333, 0.4324], ["N", 0.0, 0.0, 0.4324], ["N", 0.1667, 0.3333, 0.4324], ["N", 0.3333, 0.6667, 0.4324], ["N", 0.3333, 0.1667, 0.4324], ["N", 0.5, 0.5, 0.4324], ["N", 0.6667, 0.8333, 0.4324], ["N", 0.5, 0.0, 0.4324], ["N", 0.6667, 0.3333, 0.4324], ["N", 0.8333, 0.6667, 0.4324], ["N", 0.8333, 0.1667, 0.4324], ["Ga", 0.0, 0.5, 0.3893], ["Ga", 0.1667, 0.8333, 0.3893], ["Ga", 0.0, 0.0, 0.3893], ["Ga", 0.1667, 0.3333, 0.3893], ["Ga", 0.3333, 0.6667, 0.3893], ["Ga", 0.3333, 0.1667, 0.3893], ["Ga", 0.5, 0.5, 0.3893], ["Ga", 0.6667, 0.8333, 0.3893], ["Ga", 0.5, 0.0, 0.3893], ["Ga", 0.6667, 0.3333, 0.3893], ["Ga", 0.8333, 0.6667, 0.3893], ["Ga", 0.8333, 0.1667, 0.3893], ["N", 0.1667, 0.6667, 0.3752], ["N", 0.3333, 1.0, 0.3752], ["N", 0.1667, 0.1667, 0.3752], ["N", 0.3333, 0.5, 0.3752], ["N", 0.5, 0.8333, 0.3752], ["N", 0.5, 0.3333, 0.3752], ["N", 0.6667, 0.6667, 0.3752], ["N", 0.8333, 1.0, 0.3752], ["N", 0.6667, 0.1667, 0.3752], ["N", 0.8333, 0.5, 0.3752], ["N", 0.0, 0.8333, 0.3752], ["N", 1.0, 0.3333, 0.3752], ["H", 0.3333, 1.0, 0.3527], ["H", 0.1667, 0.1667, 0.3527], ["H", 0.3333, 0.5, 0.3527], ["H", 0.5, 0.8333, 0.3527], ["H", 0.6667, 0.6667, 0.3527], ["H", 0.6667, 0.1667, 0.3527], ["H", 0.8333, 0.5, 0.3527], ["H", 0.0, 0.8333, 0.3527], ["H", 1.0, 0.3333, 0.3527], ["Ga", 0.9956, 0.4999, 0.0024], ["Ga", 0.1685, 0.8365, 0.0012], ["Ga", 0.9952, 0.999, 0.0018], ["Ga", 0.1708, 0.3348, 0.9989], ["Ga", 0.3288, 0.6639, 0.9997], ["Ga", 0.3338, 0.1654, 0.0017], ["Ga", 0.4998, 0.5057, 0.9974], ["Ga", 0.6696, 0.837, 0.9989], ["Ga", 0.4994, 0.0045, 0.9965], ["Ga", 0.6688, 0.3345, 0.0012], ["Ga", 0.8325, 0.6656, 0.0], ["Ga", 0.8328, 0.1646, 0.0018], ["N", 0.1653, 0.667, 0.015], ["N", 0.3357, 0.9997, 0.0149], ["N", 0.1653, 0.1666, 0.0146], ["N", 0.3342, 0.5011, 0.014], ["N", 0.4984, 0.8346, 0.0112], ["N", 0.5012, 0.3384, 0.0125], ["N", 0.6661, 0.6684, 0.0135], ["N", 0.8309, 0.9993, 0.0158], ["N", 0.6657, 0.166, 0.0146], ["N", 0.831, 0.5012, 0.0159], ["N", 0.999, 0.833, 0.0138], ["N", 0.0022, 0.3338, 0.0131], ["Ga", 0.1671, 0.667, 0.0575], ["Ga", 0.3345, 0.9998, 0.0574], ["Ga", 0.1665, 0.167, 0.0573], ["Ga", 0.3338, 0.5001, 0.0569], ["Ga", 0.5001, 0.8342, 0.0558], ["Ga", 0.5005, 0.3349, 0.0566], ["Ga", 0.6663, 0.6667, 0.0566], ["Ga", 0.8326, 0.9994, 0.058], ["Ga", 0.6658, 0.1659, 0.0572], ["Ga", 0.8328, 0.5004, 0.0581], ["Ga", 0.9998, 0.833, 0.0572], ["Ga", 0.0009, 0.3332, 0.057], ["N", 0.0, 0.5, 0.0713], ["N", 0.1667, 0.8333, 0.0713], ["N", 0.0, 0.0, 0.0713], ["N", 0.1667, 0.3333, 0.0713], ["N", 0.3333, 0.6667, 0.0713], ["N", 0.3333, 0.1667, 0.0713], ["N", 0.5, 0.5, 0.0713], ["N", 0.6667, 0.8333, 0.0713], ["N", 0.5, 0.0, 0.0713], ["N", 0.6667, 0.3333, 0.0713], ["N", 0.8333, 0.6667, 0.0713], ["N", 0.8333, 0.1667, 0.0713], ["Ga", 0.0, 0.5, 0.1145], ["Ga", 0.1667, 0.8333, 0.1145], ["Ga", 0.0, 0.0, 0.1145], ["Ga", 0.1667, 0.3333, 0.1145], ["Ga", 0.3333, 0.6667, 0.1145], ["Ga", 0.3333, 0.1667, 0.1145], ["Ga", 0.5, 0.5, 0.1145], ["Ga", 0.6667, 0.8333, 0.1145], ["Ga", 0.5, 0.0, 0.1145], ["Ga", 0.6667, 0.3333, 0.1145], ["Ga", 0.8333, 0.6667, 0.1145], ["Ga", 0.8333, 0.1667, 0.1145], ["N", 0.1667, 0.6667, 0.1286], ["N", 0.3333, 1.0, 0.1286], ["N", 0.1667, 0.1667, 0.1286], ["N", 0.3333, 0.5, 0.1286], ["N", 0.5, 0.8333, 0.1286], ["N", 0.5, 0.3333, 0.1286], ["N", 0.6667, 0.6667, 0.1286], ["N", 0.8333, 1.0, 0.1286], ["N", 0.6667, 0.1667, 0.1286], ["N", 0.8333, 0.5, 0.1286], ["N", 0.0, 0.8333, 0.1286], ["N", 1.0, 0.3333, 0.1286], ["Ga", 0.1667, 0.6667, 0.1717], ["Ga", 0.3333, 1.0, 0.1717], ["Ga", 0.1667, 0.1667, 0.1717], ["Ga", 0.3333, 0.5, 0.1717], ["Ga", 0.5, 0.8333, 0.1717], ["Ga", 0.5, 0.3333, 0.1717], ["Ga", 0.6667, 0.6667, 0.1717], ["Ga", 0.8333, 1.0, 0.1717], ["Ga", 0.6667, 0.1667, 0.1717], ["Ga", 0.8333, 0.5, 0.1717], ["Ga", 0.0, 0.8333, 0.1717], ["Ga", 1.0, 0.3333, 0.1717], ["N", 0.0, 0.5, 0.1858], ["N", 0.1667, 0.8333, 0.1858], ["N", 0.0, 0.0, 0.1858], ["N", 0.1667, 0.3333, 0.1858], ["N", 0.3333, 0.6667, 0.1858], ["N", 0.3333, 0.1667, 0.1858], ["N", 0.5, 0.5, 0.1858], ["N", 0.6667, 0.8333, 0.1858], ["N", 0.5, 0.0, 0.1858], ["N", 0.6667, 0.3333, 0.1858], ["N", 0.8333, 0.6667, 0.1858], ["N", 0.8333, 0.1667, 0.1858], ["Ga", 0.0, 0.5, 0.2289], ["Ga", 0.1667, 0.8333, 0.2289], ["Ga", 0.0, 0.0, 0.2289], ["Ga", 0.1667, 0.3333, 0.2289], ["Ga", 0.3333, 0.6667, 0.2289], ["Ga", 0.3333, 0.1667, 0.2289], ["Ga", 0.5, 0.5, 0.2289], ["Ga", 0.6667, 0.8333, 0.2289], ["Ga", 0.5, 0.0, 0.2289], ["Ga", 0.6667, 0.3333, 0.2289], ["Ga", 0.8333, 0.6667, 0.2289], ["Ga", 0.8333, 0.1667, 0.2289], ["N", 0.1667, 0.6667, 0.243], ["N", 0.3333, 1.0, 0.243], ["N", 0.1667, 0.1667, 0.243], ["N", 0.3333, 0.5, 0.243], ["N", 0.5, 0.8333, 0.243], ["N", 0.5, 0.3333, 0.243], ["N", 0.6667, 0.6667, 0.243], ["N", 0.8333, 1.0, 0.243], ["N", 0.6667, 0.1667, 0.243], ["N", 0.8333, 0.5, 0.243], ["N", 0.0, 0.8333, 0.243], ["N", 1.0, 0.3333, 0.243], ["H", 0.3333, 1.0, 0.2655], ["H", 0.1667, 0.1667, 0.2655], ["H", 0.3333, 0.5, 0.2655], ["H", 0.5, 0.8333, 0.2655], ["H", 0.6667, 0.6667, 0.2655], ["H", 0.6667, 0.1667, 0.2655], ["H", 0.8333, 0.5, 0.2655], ["H", 0.0, 0.8333, 0.2655], ["H", 1.0, 0.3333, 0.2655], ["O", 0.7462, 0.0847, 0.9097], ["O", 0.8609, 0.1268, 0.8557], ["O", 0.9829, 0.7582, 0.7091], ["Ti", 0.0875, 0.1672, 0.6826], ["Ga", 0.6665, 0.7536, 0.8721], ["Ti", 0.8438, 0.0106, 0.9317], ["O", 0.7604, 0.8522, 0.8367], ["O", 0.867, 0.9365, 0.699], ["Ti", 0.6408, 0.0491, 0.7642], ["O", 0.8041, 0.1206, 0.6535], ["N", 0.4986, 0.2276, 0.9083], ["O", 0.2715, 0.6157, 0.9599], ["Ti", 0.5775, 0.3374, 0.7515], ["Ga", 0.5363, 0.4509, 0.8302], ["N", 0.8643, 0.7777, 0.7762], ["O", 0.5003, 0.5506, 0.9568], ["O", 0.9581, 0.21, 0.6983], ["Ti", 0.7029, 0.003, 0.8394], ["O", 0.1163, 0.2207, 0.8537], ["O", 0.013, 0.1344, 0.9121], ["O", 0.4447, 0.6728, 0.912], ["O", 0.8109, 0.6421, 0.9594], ["O", 0.0869, 0.7768, 0.6595], ["N", 0.3529, 0.3795, 0.8168], ["Ti", 0.4072, 0.7926, 0.8882], ["O", 0.5771, 0.345, 0.8564], ["O", 0.6818, 0.5265, 0.9144], ["Ga", 0.1597, 0.1473, 0.9465], ["Ga", 0.6185, 0.6799, 0.6805], ["Ti", 0.8321, 0.8524, 0.7404], ["O", 0.3355, 0.711, 0.6542], ["O", 0.7976, 0.7061, 0.6581], ["O", 0.1171, 0.681, 0.7428], ["Ti", 0.8273, 0.4979, 0.9344], ["O", 0.2076, 0.3311, 0.9586], ["O", 0.7866, 0.3312, 0.9109], ["Ti", 0.4655, 0.1222, 0.8685], ["Ti", 0.981, 0.1673, 0.7678], ["Ti", 0.0827, 0.6739, 0.697], ["N", 0.0492, 0.0172, 0.657], ["O", 0.2071, 0.0758, 0.9124], ["O", 0.9788, 0.5222, 0.9624], ["Ti", 0.7945, 0.586, 0.7868], ["Ti", 0.2287, 0.1981, 0.8276], ["Ga", 0.901, 0.3405, 0.6874], ["O", 0.2311, 0.2071, 0.7083], ["O", 0.6439, 0.0247, 0.8024], ["O", 0.7102, 0.8995, 0.7557], ["O", 0.2319, 0.733, 0.9082], ["O", 0.8277, 0.1797, 0.7575], ["N", 0.3967, 0.203, 0.6592], ["O", 0.3103, 0.1376, 0.9622], ["O", 0.6384, 0.8371, 0.6601], ["Ti", 0.5709, 0.1991, 0.6789], ["Ti", 0.4329, 0.8265, 0.6825], ["O", 0.985, 0.5952, 0.9115], ["O", 0.9994, 0.4937, 0.6622], ["Ti", 0.6865, 0.1748, 0.9407], ["O", 0.6764, 0.701, 0.7208], ["O", 0.2692, 0.0013, 0.7403], ["O", 0.4549, 0.8663, 0.755], ["O", 0.207, 0.1176, 0.7887], ["Ti", 0.811, 0.2337, 0.879], ["Ti", 0.9288, 0.5416, 0.8339], ["O", 0.2024, 0.3164, 0.6594], ["Ti", 0.9606, 0.8413, 0.6751], ["Ti", 0.1227, 0.5722, 0.8832], ["Ti", 0.1402, 0.6658, 0.9434], ["Ti", 0.7657, 0.035, 0.6883], ["O", 0.7099, 0.8493, 0.9589], ["O", 0.813, 0.615, 0.8282], ["O", 0.6492, 0.1438, 0.8578], ["O", 0.3652, 0.9953, 0.8366], ["O", 0.6015, 0.9396, 0.7087], ["O", 0.0875, 0.6914, 0.8472], ["Ti", 0.2744, 0.8445, 0.7516], ["Ti", 0.3792, 0.0651, 0.9283], ["O", 0.4484, 0.676, 0.7028], ["O", 0.7095, 0.3393, 0.9613], ["O", 0.7646, 0.4834, 0.7483], ["O", 0.4364, 0.5991, 0.7628], ["O", 0.6874, 0.3293, 0.6551], ["Ti", 0.9068, 0.8894, 0.8117], ["O", 0.5687, 0.5701, 0.8628], ["O", 0.0708, 0.9303, 0.8298], ["O", 0.4979, 0.0107, 0.6609], ["O", 0.8144, 0.138, 0.961], ["O", 0.6066, 0.4508, 0.791], ["O", 0.5072, 0.5062, 0.6619], ["O", 0.5326, 0.3098, 0.7082], ["O", 0.9446, 0.4196, 0.8618], ["Ti", 0.5309, 0.3983, 0.8927], ["O", 0.394, 0.313, 0.7542], ["O", 0.2216, 0.8305, 0.7899], ["O", 0.979, 0.4806, 0.7153], ["O", 0.345, 0.3746, 0.9039], ["O", 0.5765, 0.179, 0.7597], ["Ga", 0.3375, 0.4212, 0.7778], ["O", 0.278, 0.8043, 0.7034], ["Ti", 0.3954, 0.3248, 0.6833], ["Ti", 0.3269, 0.5099, 0.9316], ["Ga", 0.682, 0.6821, 0.9395], ["O", 0.1799, 0.8259, 0.9604], ["O", 0.1453, 0.3259, 0.7675], ["Ti", 0.196, 0.8644, 0.827], ["O", 0.5788, 0.865, 0.8659], ["O", 0.2901, 0.6614, 0.8623], ["O", 0.7226, 0.2032, 0.6992], ["O", 0.3112, 0.1752, 0.8612], ["O", 0.7608, 0.8197, 0.9074], ["O", 0.1622, 0.47, 0.9082], ["O", 0.9341, 0.0612, 0.8016], ["Ga", 0.9554, 0.5115, 0.7536], ["Ti", 0.1867, 0.2047, 0.8887], ["N", 0.5108, 0.0477, 0.9554], ["Ti", 0.223, 0.1289, 0.7499], ["Ti", 0.5265, 0.7434, 0.7392], ["O", 0.9875, 0.0182, 0.9613], ["N", 0.9287, 0.5178, 0.7937], ["O", 0.014, 0.0461, 0.7452], ["N", 0.4117, 0.9734, 0.8941]]}, "structure_after_r2scan": {"lattice_angstrom": [[9.567, 5.524, 0.0], [-9.567, 5.524, 0.0], [0.0, 0.0, 45.384]], "sites_fractional": [["Ga", 0.0014, 0.5009, 0.6211], ["Ga", 0.1583, 0.8253, 0.6197], ["Ga", 0.0078, 0.0053, 0.6179], ["Ga", 0.1703, 0.3334, 0.6186], ["Ga", 0.3344, 0.6695, 0.6152], ["Ga", 0.3379, 0.1676, 0.6197], ["Ga", 0.5006, 0.4997, 0.6194], ["Ga", 0.6672, 0.8376, 0.6182], ["Ga", 0.4991, 0.9998, 0.6189], ["Ga", 0.6693, 0.3355, 0.6157], ["Ga", 0.8275, 0.6688, 0.6176], ["Ga", 0.8345, 0.1663, 0.6166], ["N", 0.1634, 0.6644, 0.604], ["N", 0.3284, 0.9946, 0.6059], ["N", 0.1743, 0.1706, 0.6035], ["N", 0.3353, 0.5009, 0.6047], ["N", 0.5033, 0.8384, 0.6031], ["N", 0.5025, 0.3368, 0.6036], ["N", 0.6613, 0.6676, 0.6041], ["N", 0.8366, 0.9994, 0.6039], ["N", 0.6659, 0.1649, 0.6034], ["N", 0.8374, 0.5058, 0.6049], ["N", 0.9975, 0.8326, 0.6039], ["N", 0.0034, 0.336, 0.6049], ["Ga", 0.1651, 0.6663, 0.5612], ["Ga", 0.3322, 0.999, 0.562], ["Ga", 0.168, 0.1673, 0.561], ["Ga", 0.3338, 0.4994, 0.5613], ["Ga", 0.5012, 0.835, 0.5606], ["Ga", 0.4997, 0.3339, 0.561], ["Ga", 0.6654, 0.6666, 0.5611], ["Ga", 0.8338, 0.9994, 0.561], ["Ga", 0.6661, 0.1656, 0.5607], ["Ga", 0.835, 0.5015, 0.5614], ["Ga", 0.9999, 0.8334, 0.5611], ["Ga", 0.0011, 0.3346, 0.5616], ["N", 0.0, 0.5, 0.5469], ["N", 0.1667, 0.8333, 0.5469], ["N", 0.0, 0.0, 0.5469], ["N", 0.1667, 0.3333, 0.5469], ["N", 0.3333, 0.6667, 0.5469], ["N", 0.3333, 0.1667, 0.5469], ["N", 0.5, 0.5, 0.5469], ["N", 0.6667, 0.8333, 0.5469], ["N", 0.5, 0.0, 0.5469], ["N", 0.6667, 0.3333, 0.5469], ["N", 0.8333, 0.6667, 0.5469], ["N", 0.8333, 0.1667, 0.5469], ["Ga", 0.0, 0.5, 0.5038], ["Ga", 0.1667, 0.8333, 0.5038], ["Ga", 0.0, 0.0, 0.5038], ["Ga", 0.1667, 0.3333, 0.5038], ["Ga", 0.3333, 0.6667, 0.5038], ["Ga", 0.3333, 0.1667, 0.5038], ["Ga", 0.5, 0.5, 0.5038], ["Ga", 0.6667, 0.8333, 0.5038], ["Ga", 0.5, 0.0, 0.5038], ["Ga", 0.6667, 0.3333, 0.5038], ["Ga", 0.8333, 0.6667, 0.5038], ["Ga", 0.8333, 0.1667, 0.5038], ["N", 0.1667, 0.6667, 0.4897], ["N", 0.3333, 1.0, 0.4897], ["N", 0.1667, 0.1667, 0.4897], ["N", 0.3333, 0.5, 0.4897], ["N", 0.5, 0.8333, 0.4897], ["N", 0.5, 0.3333, 0.4897], ["N", 0.6667, 0.6667, 0.4897], ["N", 0.8333, 1.0, 0.4897], ["N", 0.6667, 0.1667, 0.4897], ["N", 0.8333, 0.5, 0.4897], ["N", 0.0, 0.8333, 0.4897], ["N", 1.0, 0.3333, 0.4897], ["Ga", 0.1667, 0.6667, 0.4465], ["Ga", 0.3333, 1.0, 0.4465], ["Ga", 0.1667, 0.1667, 0.4465], ["Ga", 0.3333, 0.5, 0.4465], ["Ga", 0.5, 0.8333, 0.4465], ["Ga", 0.5, 0.3333, 0.4465], ["Ga", 0.6667, 0.6667, 0.4465], ["Ga", 0.8333, 1.0, 0.4465], ["Ga", 0.6667, 0.1667, 0.4465], ["Ga", 0.8333, 0.5, 0.4465], ["Ga", 0.0, 0.8333, 0.4465], ["Ga", 1.0, 0.3333, 0.4465], ["N", 0.0, 0.5, 0.4324], ["N", 0.1667, 0.8333, 0.4324], ["N", 0.0, 0.0, 0.4324], ["N", 0.1667, 0.3333, 0.4324], ["N", 0.3333, 0.6667, 0.4324], ["N", 0.3333, 0.1667, 0.4324], ["N", 0.5, 0.5, 0.4324], ["N", 0.6667, 0.8333, 0.4324], ["N", 0.5, 0.0, 0.4324], ["N", 0.6667, 0.3333, 0.4324], ["N", 0.8333, 0.6667, 0.4324], ["N", 0.8333, 0.1667, 0.4324], ["Ga", 0.0, 0.5, 0.3893], ["Ga", 0.1667, 0.8333, 0.3893], ["Ga", 0.0, 0.0, 0.3893], ["Ga", 0.1667, 0.3333, 0.3893], ["Ga", 0.3333, 0.6667, 0.3893], ["Ga", 0.3333, 0.1667, 0.3893], ["Ga", 0.5, 0.5, 0.3893], ["Ga", 0.6667, 0.8333, 0.3893], ["Ga", 0.5, 0.0, 0.3893], ["Ga", 0.6667, 0.3333, 0.3893], ["Ga", 0.8333, 0.6667, 0.3893], ["Ga", 0.8333, 0.1667, 0.3893], ["N", 0.1667, 0.6667, 0.3752], ["N", 0.3333, 1.0, 0.3752], ["N", 0.1667, 0.1667, 0.3752], ["N", 0.3333, 0.5, 0.3752], ["N", 0.5, 0.8333, 0.3752], ["N", 0.5, 0.3333, 0.3752], ["N", 0.6667, 0.6667, 0.3752], ["N", 0.8333, 1.0, 0.3752], ["N", 0.6667, 0.1667, 0.3752], ["N", 0.8333, 0.5, 0.3752], ["N", 0.0, 0.8333, 0.3752], ["N", 1.0, 0.3333, 0.3752], ["H", 0.3333, 1.0, 0.3527], ["H", 0.1667, 0.1667, 0.3527], ["H", 0.3333, 0.5, 0.3527], ["H", 0.5, 0.8333, 0.3527], ["H", 0.6667, 0.6667, 0.3527], ["H", 0.6667, 0.1667, 0.3527], ["H", 0.8333, 0.5, 0.3527], ["H", 0.0, 0.8333, 0.3527], ["H", 1.0, 0.3333, 0.3527], ["Ga", 0.9957, 0.4988, 0.0022], ["Ga", 0.1687, 0.8345, 0.0007], ["Ga", 0.995, 0.9976, 0.0016], ["Ga", 0.1709, 0.3328, 0.999], ["Ga", 0.3281, 0.6617, 0.9997], ["Ga", 0.3329, 0.1629, 0.0016], ["Ga", 0.4997, 0.5039, 0.9974], ["Ga", 0.6694, 0.835, 0.9987], ["Ga", 0.4992, 0.0034, 0.9969], ["Ga", 0.6692, 0.333, 0.001], ["Ga", 0.8318, 0.6634, 0.9996], ["Ga", 0.8323, 0.1626, 0.0015], ["N", 0.1652, 0.6654, 0.015], ["N", 0.335, 0.9976, 0.015], ["N", 0.1649, 0.165, 0.0147], ["N", 0.3343, 0.4993, 0.0139], ["N", 0.4984, 0.8328, 0.0112], ["N", 0.501, 0.3362, 0.0124], ["N", 0.6661, 0.6668, 0.0134], ["N", 0.8307, 0.9977, 0.0156], ["N", 0.6664, 0.1651, 0.0147], ["N", 0.8311, 0.5, 0.0157], ["N", 0.999, 0.8313, 0.0134], ["N", 0.002, 0.3322, 0.0129], ["Ga", 0.167, 0.6669, 0.0575], ["Ga", 0.3342, 0.9994, 0.0574], ["Ga", 0.1664, 0.1668, 0.0573], ["Ga", 0.3338, 0.4999, 0.0568], ["Ga", 0.5, 0.834, 0.0557], ["Ga", 0.5005, 0.3347, 0.0564], ["Ga", 0.6663, 0.6666, 0.0565], ["Ga", 0.8325, 0.9993, 0.0578], ["Ga", 0.6659, 0.1659, 0.0572], ["Ga", 0.8328, 0.5003, 0.0579], ["Ga", 0.9998, 0.8327, 0.0569], ["Ga", 0.0008, 0.333, 0.0568], ["N", 0.0, 0.5, 0.0713], ["N", 0.1667, 0.8333, 0.0713], ["N", 0.0, 0.0, 0.0713], ["N", 0.1667, 0.3333, 0.0713], ["N", 0.3333, 0.6667, 0.0713], ["N", 0.3333, 0.1667, 0.0713], ["N", 0.5, 0.5, 0.0713], ["N", 0.6667, 0.8333, 0.0713], ["N", 0.5, 0.0, 0.0713], ["N", 0.6667, 0.3333, 0.0713], ["N", 0.8333, 0.6667, 0.0713], ["N", 0.8333, 0.1667, 0.0713], ["Ga", 0.0, 0.5, 0.1145], ["Ga", 0.1667, 0.8333, 0.1145], ["Ga", 0.0, 0.0, 0.1145], ["Ga", 0.1667, 0.3333, 0.1145], ["Ga", 0.3333, 0.6667, 0.1145], ["Ga", 0.3333, 0.1667, 0.1145], ["Ga", 0.5, 0.5, 0.1145], ["Ga", 0.6667, 0.8333, 0.1145], ["Ga", 0.5, 0.0, 0.1145], ["Ga", 0.6667, 0.3333, 0.1145], ["Ga", 0.8333, 0.6667, 0.1145], ["Ga", 0.8333, 0.1667, 0.1145], ["N", 0.1667, 0.6667, 0.1286], ["N", 0.3333, 1.0, 0.1286], ["N", 0.1667, 0.1667, 0.1286], ["N", 0.3333, 0.5, 0.1286], ["N", 0.5, 0.8333, 0.1286], ["N", 0.5, 0.3333, 0.1286], ["N", 0.6667, 0.6667, 0.1286], ["N", 0.8333, 1.0, 0.1286], ["N", 0.6667, 0.1667, 0.1286], ["N", 0.8333, 0.5, 0.1286], ["N", 0.0, 0.8333, 0.1286], ["N", 1.0, 0.3333, 0.1286], ["Ga", 0.1667, 0.6667, 0.1717], ["Ga", 0.3333, 1.0, 0.1717], ["Ga", 0.1667, 0.1667, 0.1717], ["Ga", 0.3333, 0.5, 0.1717], ["Ga", 0.5, 0.8333, 0.1717], ["Ga", 0.5, 0.3333, 0.1717], ["Ga", 0.6667, 0.6667, 0.1717], ["Ga", 0.8333, 1.0, 0.1717], ["Ga", 0.6667, 0.1667, 0.1717], ["Ga", 0.8333, 0.5, 0.1717], ["Ga", 0.0, 0.8333, 0.1717], ["Ga", 1.0, 0.3333, 0.1717], ["N", 0.0, 0.5, 0.1858], ["N", 0.1667, 0.8333, 0.1858], ["N", 0.0, 0.0, 0.1858], ["N", 0.1667, 0.3333, 0.1858], ["N", 0.3333, 0.6667, 0.1858], ["N", 0.3333, 0.1667, 0.1858], ["N", 0.5, 0.5, 0.1858], ["N", 0.6667, 0.8333, 0.1858], ["N", 0.5, 0.0, 0.1858], ["N", 0.6667, 0.3333, 0.1858], ["N", 0.8333, 0.6667, 0.1858], ["N", 0.8333, 0.1667, 0.1858], ["Ga", 0.0, 0.5, 0.2289], ["Ga", 0.1667, 0.8333, 0.2289], ["Ga", 0.0, 0.0, 0.2289], ["Ga", 0.1667, 0.3333, 0.2289], ["Ga", 0.3333, 0.6667, 0.2289], ["Ga", 0.3333, 0.1667, 0.2289], ["Ga", 0.5, 0.5, 0.2289], ["Ga", 0.6667, 0.8333, 0.2289], ["Ga", 0.5, 0.0, 0.2289], ["Ga", 0.6667, 0.3333, 0.2289], ["Ga", 0.8333, 0.6667, 0.2289], ["Ga", 0.8333, 0.1667, 0.2289], ["N", 0.1667, 0.6667, 0.243], ["N", 0.3333, 1.0, 0.243], ["N", 0.1667, 0.1667, 0.243], ["N", 0.3333, 0.5, 0.243], ["N", 0.5, 0.8333, 0.243], ["N", 0.5, 0.3333, 0.243], ["N", 0.6667, 0.6667, 0.243], ["N", 0.8333, 1.0, 0.243], ["N", 0.6667, 0.1667, 0.243], ["N", 0.8333, 0.5, 0.243], ["N", 0.0, 0.8333, 0.243], ["N", 1.0, 0.3333, 0.243], ["H", 0.3333, 1.0, 0.2655], ["H", 0.1667, 0.1667, 0.2655], ["H", 0.3333, 0.5, 0.2655], ["H", 0.5, 0.8333, 0.2655], ["H", 0.6667, 0.6667, 0.2655], ["H", 0.6667, 0.1667, 0.2655], ["H", 0.8333, 0.5, 0.2655], ["H", 0.0, 0.8333, 0.2655], ["H", 1.0, 0.3333, 0.2655], ["O", 0.7432, 0.0773, 0.9096], ["O", 0.855, 0.1167, 0.8548], ["O", 0.9796, 0.7434, 0.7086], ["Ti", 0.0925, 0.1719, 0.6831], ["Ga", 0.6701, 0.7485, 0.8708], ["Ti", 0.8408, 0.0046, 0.9318], ["O", 0.7623, 0.8491, 0.8356], ["O", 0.8549, 0.9157, 0.6996], ["Ti", 0.6399, 0.0383, 0.7632], ["O", 0.8551, 0.1613, 0.6565], ["N", 0.492, 0.2198, 0.9085], ["O", 0.2705, 0.6109, 0.9602], ["Ti", 0.5797, 0.3268, 0.7518], ["Ga", 0.534, 0.4413, 0.8298], ["N", 0.8629, 0.7625, 0.7773], ["O", 0.4988, 0.5447, 0.9566], ["O", 0.9583, 0.1905, 0.7051], ["Ti", 0.6931, 0.9946, 0.8394], ["O", 0.1118, 0.2105, 0.8527], ["O", 0.0109, 0.1304, 0.9117], ["O", 0.4419, 0.6669, 0.9127], ["O", 0.808, 0.6368, 0.9591], ["O", 0.0889, 0.7741, 0.659], ["N", 0.3505, 0.3674, 0.816], ["Ti", 0.4031, 0.7813, 0.8883], ["O", 0.5644, 0.3299, 0.8564], ["O", 0.6776, 0.5173, 0.9144], ["Ga", 0.1575, 0.1424, 0.9459], ["Ga", 0.6262, 0.6792, 0.6804], ["Ti", 0.8305, 0.829, 0.7406], ["O", 0.3434, 0.7085, 0.654], ["O", 0.8, 0.7031, 0.6579], ["O", 0.1165, 0.6666, 0.7412], ["Ti", 0.8249, 0.4915, 0.934], ["O", 0.208, 0.3268, 0.9587], ["O", 0.7812, 0.3233, 0.9102], ["Ti", 0.4589, 0.1099, 0.8682], ["Ti", 0.9793, 0.1517, 0.7617], ["Ti", 0.0805, 0.6583, 0.6964], ["N", 0.0476, 0.0157, 0.6587], ["O", 0.2037, 0.0693, 0.9125], ["O", 0.978, 0.5186, 0.9622], ["Ti", 0.7953, 0.57, 0.7873], ["Ti", 0.2233, 0.1857, 0.8266], ["Ga", 0.9058, 0.3223, 0.6852], ["O", 0.238, 0.2074, 0.7076], ["O", 0.6396, 0.0104, 0.8016], ["O", 0.7114, 0.8818, 0.756], ["O", 0.2273, 0.7272, 0.907], ["O", 0.8232, 0.169, 0.7575], ["N", 0.3997, 0.2003, 0.6595], ["O", 0.3034, 0.1273, 0.9626], ["O", 0.6513, 0.8449, 0.6599], ["Ti", 0.5796, 0.1968, 0.6792], ["Ti", 0.4358, 0.822, 0.6826], ["O", 0.9821, 0.5857, 0.911], ["O", 0.006, 0.492, 0.6622], ["Ti", 0.6837, 0.1697, 0.9404], ["O", 0.6752, 0.6808, 0.7211], ["O", 0.2742, 0.9914, 0.7385], ["O", 0.4546, 0.8522, 0.7537], ["O", 0.2168, 0.0996, 0.7886], ["Ti", 0.8083, 0.2233, 0.8789], ["Ti", 0.9348, 0.5256, 0.8326], ["O", 0.1948, 0.3196, 0.6592], ["Ti", 0.9655, 0.8347, 0.6751], ["Ti", 0.1204, 0.5605, 0.8833], ["Ti", 0.14, 0.6583, 0.9428], ["Ti", 0.77, 0.0212, 0.6887], ["O", 0.7084, 0.8445, 0.9586], ["O", 0.8089, 0.5843, 0.8286], ["O", 0.6446, 0.1342, 0.8579], ["O", 0.3576, 0.9745, 0.8378], ["O", 0.612, 0.938, 0.7095], ["O", 0.0906, 0.6819, 0.8456], ["Ti", 0.2744, 0.8326, 0.7503], ["Ti", 0.376, 0.0576, 0.9285], ["O", 0.4593, 0.6763, 0.7017], ["O", 0.7098, 0.3347, 0.9612], ["O", 0.7672, 0.4713, 0.7486], ["O", 0.4352, 0.585, 0.762], ["O", 0.6943, 0.3287, 0.6553], ["Ti", 0.9082, 0.8915, 0.81], ["O", 0.5713, 0.5638, 0.862], ["O", 0.0648, 0.9206, 0.8296], ["O", 0.5087, 0.0084, 0.6609], ["O", 0.8121, 0.1329, 0.9608], ["O", 0.6059, 0.4374, 0.7907], ["O", 0.5102, 0.5046, 0.6618], ["O", 0.5396, 0.3056, 0.7081], ["O", 0.9472, 0.4075, 0.8619], ["Ti", 0.5263, 0.3901, 0.8925], ["O", 0.3974, 0.3008, 0.7538], ["O", 0.2222, 0.8227, 0.7881], ["O", 0.9783, 0.464, 0.7139], ["O", 0.3396, 0.3669, 0.9033], ["O", 0.5736, 0.1657, 0.7598], ["Ga", 0.3386, 0.4067, 0.7767], ["O", 0.2782, 0.793, 0.7024], ["Ti", 0.4055, 0.3223, 0.6843], ["Ti", 0.3243, 0.5011, 0.932], ["Ga", 0.6798, 0.6766, 0.9389], ["O", 0.1803, 0.8182, 0.9602], ["O", 0.1501, 0.3003, 0.7637], ["Ti", 0.1894, 0.8537, 0.8253], ["O", 0.5743, 0.8529, 0.8656], ["O", 0.2879, 0.643, 0.8631], ["O", 0.7238, 0.1949, 0.6991], ["O", 0.3005, 0.1585, 0.8603], ["O", 0.7588, 0.8129, 0.9069], ["O", 0.1573, 0.4638, 0.9103], ["O", 0.9456, 0.0633, 0.7977], ["Ga", 0.9549, 0.4969, 0.7522], ["Ti", 0.1808, 0.1942, 0.8878], ["N", 0.5106, 0.0459, 0.9559], ["Ti", 0.2249, 0.1156, 0.7498], ["Ti", 0.5292, 0.7328, 0.7396], ["O", 0.9852, 0.0151, 0.9611], ["N", 0.9357, 0.505, 0.7926], ["O", 0.0184, 0.0211, 0.7438], ["N", 0.4134, 0.9673, 0.8951]]}, "definitions": "The barrier for holes is the channel's valence edge less the insulator's, and that for electrons is the insulator's conduction edge less the channel's. By our own rule, the glass's valence edge passes over one filled level for every 20 anions, which in oxides usually puts it 0.2 to 0.7 eV under the highest, and with nitrogen can put it further. Its conduction edge passes over up to as many empty levels that are spread over fewer than ten atoms.", "run_times": ["r²SCAN and HSE06 on the channel's crystal (4 atoms): 11 s on 16 vCPUs (Intel Xeon).", "melt, quench and vibrations of the glass with PET-MAD, 6 runs (112 atoms): 2,235 to 2,760 s each on 4 vCPUs (AMD EPYC).", "r²SCAN relaxation of the glass in the DFT code, 6 runs (112 atoms): 263 to 817 s each on 16 vCPUs (Intel Xeon).", "levels of the glass in the DFT code, once with HSE06 and twice with dielectric-dependent PBE0, 6 runs (112 atoms): 540 to 1,491 s each on 16 vCPUs (Intel Xeon).", "melt and quench of the insulator on the channel with PET-MAD, 10 runs (289 atoms): 580 to 1,475 s each on 16 vCPUs (AMD EPYC, Intel Xeon).", "r²SCAN relaxation of the stack in the DFT code, 10 runs (379 atoms): 404 to 750 s each on 16 vCPUs (Intel Xeon)."]}